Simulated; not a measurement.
{"series": "The residual resistivity of CoSi2 (fluorite) with Cu on sites of Co", "what_changes": "their number", "about": "These values are gathered from the members' own records, and the series may have further members that aren't given here. A pair of members is compared in the methods that have both. The methods disagree on it if two put it in opposite orders, each by more than any stated margin, and it's otherwise too close to tell if one is within that margin. Signs are counted likewise. A percentage is null where the mean size is within the margin. Agreement between methods doesn't show that they're right.", "quantities": [{"quantity": "the residual resistivity, in µΩ·cm", "methods_and_checks": ["The Kubo–Greenwood formula on plane-wave DFT in VASP, with our own extrapolation from an added scattering rate η to none, in three random supercells of about 200 sites, with their atoms at rest after relaxations by a learned potential and then PBEsol. The cells' scatter leaves a value unsure by several per cent or more, in all the methods alike, so close members' order is unsure. We didn't calculate whether a crystal would hold so much disorder. We compared about 680 of our results with about 3 defects for each 100 sites, in PBEsol, with the dilute limit by another method and program, which they needn't match exactly. In hosts with ample carriers, about 530 defects with no spin gave a median of 0.99 times that limit, with four fifths between 0.78 and 1.22 times, and all between 0.3 and 2.5. Another 70 weak scatterers, whose limit is under 5 µΩ·cm, gave 0.8 to 2.3 times, and 34 that were run with spin 0.2 to 1.9. In semimetals and other hosts with few carriers, 46 gave 0.1 to 3.3 times. That leaves out the cases that we call unresolved and ten whose guests lay in another place, and no larger amount was compared. The functionals share these errors, so their spread is no bound on them. This method narrowly passed its lab check on crystals. r²SCAN (or PBEsol, for three with moments) was off by a factor of 1.32 on average, where our limit for passing is 1.35, against the measured residual resistivities of 21 crystals with 2 to 26% of vacancies or solutes. It gave 0.6 to 1.3 times the measured value, but 3.5 times for one nitride whose perfect crystal is unstable. It put in the right order all ten pairs that differ only in amount, and whose measured values differ by over 20%. None had interstitials or exchanged atoms, and none was of NiAl, TiN, Ru, Mo, Rh or Ir."], "members": [{"member": "2.9 for each 100 of all its sites, which is 9% of its Co sites", "note": "In r²SCAN, PBEsol and LDA a higher range of η moves the value by over 20%.", "r²SCAN": 4.8, "PBEsol": 4.9, "LDA": 4.8}, {"member": "5.8 for each 100 of all its sites, which is 17% of its Co sites", "note": "In r²SCAN, PBEsol and LDA a higher range of η moves the value by over 20%.", "r²SCAN": 8.5, "PBEsol": 8.8, "LDA": 8.9}, {"member": "12.1 for each 100 of all its sites, which is 36% of its Co sites", "note": "In r²SCAN and PBEsol a higher range of η moves the value by over 20%.", "r²SCAN": 19.4, "PBEsol": 23.8, "LDA": 25.0}], "agreement": {"margin": 2.0, "all methods": {"on_each_member's_sign": {"agree": 3, "disagree": 0}, "on_each_pair's_order": {"agree": 3, "disagree": 0}}, "PBEsol against r²SCAN": {"on_each_member's_sign": {"agree": 3, "disagree": 0}, "on_each_pair's_order": {"agree": 3, "disagree": 0}, "mean_difference": 1.6, "mean_absolute_difference_as_percent_of_the_mean_size": 14.7, "mean_absolute_difference_in_changes_between_members_as_percent_of_their_mean_size": 29.5}, "LDA against r²SCAN": {"on_each_member's_sign": {"agree": 3, "disagree": 0}, "on_each_pair's_order": {"agree": 3, "disagree": 0}, "mean_difference": 2.0, "mean_absolute_difference_as_percent_of_the_mean_size": 18.3, "mean_absolute_difference_in_changes_between_members_as_percent_of_their_mean_size": 38.4}}}]}